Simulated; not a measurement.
{"formula": "TiCrGe", "space_group": "Pnma", "property": "plasma frequency and Fermi velocity", "method": {"name": "r²SCAN", "program": "The DFT code and BoltzTraP2 26.3.1", "known_error": "In our tests on 28 metals, its plasma frequencies missed the measured ones by 13% in the median and were mostly too high, most of all in the magnets Fe and FeSn, at 1.7 and 2.6 times the measured."}, "notes": ["BoltzTraP2 interpolated the bands from 500 irreducible k-points. The sums over the Fermi surface are at 300 K, without spin–orbit coupling. The plasma frequency is Drude's, unscreened. All electrons are taken to have one mean free path λ, which isn't calculated. Correlations that make electrons heavier are left out.", "These are the figures of the magnetic order that is given, and can change much with that order.", "The remaining notes are on the crystal's structure and ground state.", "r²SCAN puts the magnetic metals Cr, Fe and Co too low in energy beside many of their compounds, so one that has been made can seem unstable, most of all where that element is among its competing phases.", "r²SCAN can give a metal moments that are too large, or that the real one lacks, and can choose the wrong order.", "r²SCAN's large moments on Cr made several metals' volumes over 5% too large in our tests."], "caution": "Some of these results are doubtful; see the notes after them.", "structure": {"cell": {"a": 6.527, "b": 3.566, "c": 7.83}, "sites": [["Ti", "4c", 0.0415, 0.25, 0.1697], ["Cr", "4c", 0.1288, 0.25, 0.5589], ["Ge", "4c", 0.2494, 0.25, 0.8611]], "relaxed_in": "r²SCAN", "starting_structure": "a calculated one from the Open Quantum Materials Database"}, "values": {"plasma_frequency_eV": 2.82, "rms_fermi_velocity_1e5_m_per_s": 3.01, "resistivity_times_mean_free_path_1e-16_ohm_m2": 20.1, "lowest_plasma_frequency_eV": 1.07, "highest_plasma_frequency_eV": 4.6, "resistivity_times_mean_free_path_along_best_axis_1e-16_ohm_m2": 7.85, "resistivity_times_mean_free_path_along_worst_axis_1e-16_ohm_m2": 98.5}, "ground_state": {"method": "r²SCAN", "program": "dft", "energy_above_hull_meV_per_atom": 5, "magnetic_order": "antiferromagnetic"}, "notes_on_the_results": {"notes": ["The plasma frequency is 4.60 eV along b, 1.22 along c and 1.07 along a, with a root mean square of 2.82. On their own k-mesh, these sums have 0.51 states per eV and atom at the Fermi level.", "The resistivity times λ is 7.85 × 10⁻¹⁶ Ω m² along b, 83.1 along c and 98.5 along a, with a harmonic mean of 20.1.", "Its free electrons move almost only along one direction. Such a metal often opens a gap by a Peierls distortion, which needs a larger cell or less symmetry than the relaxation allows."]}, "run_times": {"this_property": ["r²SCAN single point with band energies, 5 runs (12 atoms, 480 k-points, spin-polarised): from 27 s (bands at 84 k-points) to 91 s (bands at 500 k-points) on 16 vCPUs, summing to 4.5 min.", "BoltzTraP2, band interpolation and Boltzmann transport, 3 runs (12 atoms, 14 bands): from 5 s (84 irreducible k-points) to 5 s (500 irreducible k-points) on 4 vCPUs (AMD EPYC), summing to 15 s.", "Together these used 73 vCPU-minutes."]}}